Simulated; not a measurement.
{"formula": "Eu2Pt2In", "space_group": "C2/c", "property": "magnetic ordering temperature, exchange couplings and magnons", "method": {"name": "r²SCAN+U (U = 5.4 eV on Eu) linear response, with a classical Monte Carlo", "program": "The DFT code and UppASD 6.0.2"}, "notes": ["The spins are turned slightly, with all the electrons free to relax, and the energy is mapped on E = −Σ J e·e over pairs of unit vectors, so a positive J favours parallel spins.", "The Curie–Weiss temperature is much rougher than an ordering temperature, and can have the wrong sign where couplings compete.", "A coupling's neighbours are the number of such pairs that an atom of its first site has, on average.", "The values leave out spin–orbit coupling.", "The remaining notes are on the crystal's structure and ground state.", "r²SCAN puts Eu's filled 4f levels too high, which narrows the gap of a compound of divalent Eu or closes it, and its volume can be 5% too small.", "r²SCAN can choose the wrong magnetic order in a metal."], "caution": "The crystal's structure or ground state is in some doubt; see the notes after the results.", "structure": {"cell": {"a": 10.222, "b": 5.823, "c": 8.254, "beta": 104.33}, "sites": [["Eu", "8f", 0.1476, 0.148, 0.148], ["Pt", "8f", 0.1371, 0.3626, 0.5016], ["In", "4e", 0, 0.6507, 0.25]], "relaxed_in": "r²SCAN", "starting_structure": "a calculated one from the Materials Project"}, "values": {"curie_temperature_K": null, "mean_field_temperature_K": 50, "curie_weiss_temperature_K": 50, "model_keeps_the_order": true, "magnon_bandwidth_meV": 5.9, "mean_spins_with_what_they_induce_μB": {"Eu": 7.12}, "chief_couplings": [{"pair": "Eu–Eu", "distance_Å": 3.74, "neighbours": 2, "J_meV": 0.93}, {"pair": "Eu–Eu", "distance_Å": 3.79, "neighbours": 2, "J_meV": 1.75}, {"pair": "Eu–Eu", "distance_Å": 3.79, "neighbours": 1, "J_meV": 1.18}, {"pair": "Eu–Eu", "distance_Å": 4.47, "neighbours": 2, "J_meV": -0.92}, {"pair": "Eu–Eu", "distance_Å": 5.79, "neighbours": 1, "J_meV": 1.3}, {"pair": "Eu–Eu", "distance_Å": 5.82, "neighbours": 4, "J_meV": 0.69}, {"pair": "Eu–Eu", "distance_Å": 5.84, "neighbours": 2, "J_meV": 0.86}, {"pair": "Eu–Eu", "distance_Å": 5.86, "neighbours": 1, "J_meV": 1.57}]}, "ground_state": {"method": "r²SCAN", "program": "dft", "energy_above_hull_meV_per_atom": 0, "magnetic_order": "ferromagnetic"}, "notes_on_the_results": {"notes": ["Europium's couplings are weak, so they can be sensitive to the PAW data, to the U, and to the orbitals on which that acts, which here are orthogonalised pseudo-atomic ones.", "In this calculation it is a metal.", "All of one atom's couplings add up to: Eu +12.8 meV. The model fades them out between 12 and 24 Å, and each sum is of the faded ones, though the chief couplings are given whole.", "This order isn't quite stable in the model, but cooling it in UppASD finds nothing that is lower by a thousandth of its energy. But the DFT code, with all the couplings that its k-mesh gives and none faded out, warned that the order is unstable. So it is doubtful that the order holds, though the model keeps it.", "In a classical Monte Carlo (UppASD) it orders at 39 K, against 50 K in mean field. In one direction the order has next to no stiffness, so the Monte Carlo's figure depends much on the shape of the sample that was simulated, and isn't given as a value.", "The magnons are from linear spin-wave theory without anisotropy, and some spins twist almost freely, at least in one direction, so no stiffness is given for the long waves. The higher magnons would be broadened by the electrons' spin flips.", "The response is on a k-mesh of 405 points, with a smearing of 0.1 eV.", "A metal's distant couplings converge slowly. In our test on 142 metals of up to 16 atoms, by the force theorem, a k-mesh 1.5 times as fine, with the couplings faded out by 36 Å, changed the mean-field temperature by a median 1%. It changed those stiffnesses and magnon speeds that we would give as values by a median 3%, and one in ten by over 14%, and it reversed the order's stability against small turns in 9 of the metals.", "The remaining notes are on the crystal's structure and ground state.", "Learned potentials relaxed some other structures of this formula and put them higher, and DFT didn't calculate them, so one may still be lower.", "Spin–orbit coupling takes the ground state's density of states at the Fermi level from 0.65 to 1.02 per eV per atom. So large a change may come from a sharp peak, and is then unreliable."]}, "run_times": {"this_property": ["r²SCAN+U single point (10 atoms, 72 k-points, spin-polarised, light settings): 23 s on 4 vCPUs (AMD EPYC).", "r²SCAN+U single point with exchange couplings (10 atoms, 405 k-points, spin-polarised): 26 min on 16 vCPUs (Intel Xeon).", "UppASD, classical Heisenberg Monte Carlo temperature scan with the model's ground state and spin waves (4 spins and 1,944 couplings per cell, supercells of some thousands of spins): 7.5 min on 2 vCPUs (AMD EPYC).", "Together these used 7.3 vCPU-hours."]}}